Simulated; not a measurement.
{"formula": "Ca2AuAl7", "space_group": "P-4m2", "property": "optical response and colour of a metal", "method": {"name": "r²SCAN", "program": "dft", "known_error": "In our tests on 21 metals, its reflectance near 633 nm missed the measured one by 4 percentage points in the median, but by 19 to 28 in copper, TiN and AuAl₂, and in an earlier test by 38 in VN."}, "notes": ["The spectrum is that of independent particles, without local fields or spin–orbit coupling. The free electrons' damping isn't calculated, but taken as 0.1 eV. The transitions between bands are smeared by 0.1 eV, and their lifetimes, which would smooth peaks and dips, are left out.", "A reflectance is a flat surface's at normal incidence, and the colour is that of its mirror reflection in daylight. They and ε are means over polarisations. The film is free-standing and has that mean ε, and the sunlight is AM1.5G. The sphere is far smaller than the wavelength, and a value for a range is a mean over photon energy.", "The lowest plasmon is taken as the first energy at which ε₁ rises through zero with an ε₂ under 2, or under 5 if that zero is sharp. The strongest peak of energy loss can lie far higher. Over 8 eV ε₁ often grazes zero, so the plasmon can be many eV wide, and another zero could have counted. Its energy hasn't been tested against measurement."], "caution": "The crystal's structure or ground state is in some doubt; see the notes after the results.", "structure": {"cell": {"a": 4.248, "c": 11.363}, "sites": [["Ca", "2g", 0, 0.5, 0.2423], ["Au", "1a", 0, 0, 0], ["Al", "1b", 0.5, 0.5, 0], ["Al", "1c", 0.5, 0.5, 0.5], ["Al", "1d", 0, 0, 0.5], ["Al", "2g", 0, 0.5, 0.6411], ["Al", "2g", 0, 0.5, 0.8667]], "relaxed_in": "r²SCAN", "starting_structure": "a calculated one from the Alexandria database"}, "values": {"unscreened_plasma_energy_of_free_electrons_eV": 4.21, "least_unscreened_plasma_energy_over_polarisations_eV": 1.71, "polarisation_of_plasmon_and_onset": "across c", "lowest_plasmon_eV": 13.56, "interband_onset_eV": null, "reflectance_percent": {"450 nm": 66, "550 nm": 62, "633 nm": 59, "650 nm": 58}, "permittivity_at_633_nm": {"ε1": 4.8, "ε2": 32}, "interband_ε2": {"0.5 eV": 28, "0.75 eV": 40, "1 eV": 36, "1.25 eV": 27, "1.5 eV": 28, "2 eV": 32, "3 eV": 17, "5 eV": 4.8}, "colour_CIELAB": {"L*": 83, "a*": -1, "b*": -3, "C*": 3}, "sunlight_absorbed_by_an_opaque_piece_percent": 38, "daylight_through_a_10_nm_film_percent": 13, "width_of_hyperbolic_range_eV": 0.18, "absorption_of_a_small_sphere_in_water_um2_per_um3": {"400 to 700 nm": 9.9, "700 to 1350 nm": 4.7}, "mean_interband_ε2_from_800_to_2500_nm": 33}, "ground_state": {"method": "r²SCAN", "program": "dft", "energy_above_hull_meV_per_atom": 54, "magnetic_order": "none"}, "notes_on_the_results": {"notes": ["The free electrons' plasma energy is 4.21 eV (5.0 across c and 1.7 along c). The plasmon is given for light polarised across c, where the crystal conducts best. That polarisation's ε₁ first rises through zero at 1.34 eV, but with an ε₂ of 22 that is too damped to count as a plasmon. The lowest zero that is sharp, or has little loss, is the plasmon at 13.56 eV.", "Up to 8 eV, the mean ε₂ of the transitions between bands has local peaks of 40 at 0.8 eV and 32 at 2.1 eV. For light polarised across c, the ε₂ of the transitions between bands is already over 1 at 0.3 eV, the lowest energy that is looked at, so no onset is given. A clear window, in which it stays under 1 just above the plasmon, is looked for only where the plasmon lies under 5 eV.", "At 633 nm, depending on the polarisation, it reflects 58% across c and 60% along c, a contrast of 2 points.", "The absorption of a small sphere of it in water has no strong, clear peak between 0.5 and 5 eV, but rises to 94 μm² per μm³ by 5 eV. The sphere's plasmon needs ε₁ near −3.5 and a small ε₂.", "From 0.32 eV to 0.50 eV the crystal is hyperbolic: ε₁ is negative for one polarisation and positive for another, and in both larger in size than ε₂. The loss matters least at 0.38 eV, where ε is −118 + 75i across c and 31 + 19i along c. Its lower end is set by the positive ε₁, and just beyond it ε is 21 + 22i along c. Its upper end is set by the negative ε₁, and just beyond it ε is −51 + 53i across c.", "The remaining notes are on the crystal's structure and ground state.", "The crystal lies 54 meV per atom above another structure of this formula, one built by analogy with a form of Ca₂AuGa₇, in space group P4mm."]}, "run_times": {"this_property": ["r²SCAN single point with independent-particle optics (10 atoms, 294 k-points, 147-point k-mesh for the optics, 100 bands, k·p interpolation between the k-points): 2.9 min on 4 vCPUs (Intel Xeon)."]}}